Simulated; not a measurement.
{"series": "Exchange of X in TiX4 with SiH4, giving the hydride and SiH3–X, in the gas", "what_changes": "the ligand X", "about": "These values are gathered from the members' own records, and the series may have further members that aren't given here. A pair of members is compared in the methods that have both. The methods disagree on it if two put it in opposite orders, each by more than any stated margin, and it's otherwise too close to tell if one is within that margin. Signs are counted likewise. A percentage is null where the mean size is within the margin. Agreement between methods doesn't show that they're right.", "quantities": [{"quantity": "the reaction's enthalpy at 298 K, in kJ/mol", "methods_and_checks": ["Single points, in Gaussian bases, on PBE0-D3(BJ) structures, with shared vibrational and spin–orbit terms. CCSD(T) is in a triple-zeta basis, with MP2's correction to quadruple zeta. A member may never have been made. The check that follows covers only the members that are marked as within it. On 30 measured exchange enthalpies (nearly all the mean, per ligand, of replacing all of a centre's halides, methyls or hydrides with HF or water), ωB97M-V is off by a mean of 5 kJ/mol (11%), and passes the marks that were set beforehand."], "members": [{"member": "TiF4 (X = F)", "ωB97M-V": 71.0, "PBE0-D3(BJ)": 82.8, "r²SCAN-D4": 91.7, "ωB97M(2)": 81.1, "CCSD(T)": 71.5}, {"member": "TiCl4 (X = Cl)", "ωB97M-V": 77.1, "PBE0-D3(BJ)": 91.1, "r²SCAN-D4": 102.6, "ωB97M(2)": 95.8, "CCSD(T)": 89.5}, {"member": "TiBr4 (X = Br)", "ωB97M-V": 80.8, "PBE0-D3(BJ)": 96.1, "r²SCAN-D4": 107.6, "ωB97M(2)": 108.2, "CCSD(T)": 98.0}, {"member": "TiI4 (X = I)", "ωB97M-V": 83.8, "PBE0-D3(BJ)": 100.8, "r²SCAN-D4": 110.2, "ωB97M(2)": 123.3, "CCSD(T)": 107.2}, {"member": "Ti(NMe2)4 (X = NMe2, dimethylamido)", "ωB97M-V": 47.5, "PBE0-D3(BJ)": 56.3, "r²SCAN-D4": 60.7, "ωB97M(2)": 55.3, "CCSD(T)": 59.9}, {"member": "Ti(NEtMe)4 (X = NEtMe, ethylmethylamido)", "ωB97M-V": 48.9, "PBE0-D3(BJ)": 56.8, "r²SCAN-D4": 61.1, "ωB97M(2)": 56.3}, {"member": "Ti(NEt2)4 (X = NEt2, diethylamido)", "ωB97M-V": 43.5, "PBE0-D3(BJ)": 48.7, "r²SCAN-D4": 53.1, "ωB97M(2)": 48.8}, {"member": "Ti(OMe)4 (X = OMe, methoxo)", "ωB97M-V": 55.8, "PBE0-D3(BJ)": 67.2, "r²SCAN-D4": 74.1, "ωB97M(2)": 63.2, "CCSD(T)": 62.0}, {"member": "Ti(OEt)4 (X = OEt, ethoxo)", "ωB97M-V": 56.7, "PBE0-D3(BJ)": 68.2, "r²SCAN-D4": 73.1, "ωB97M(2)": 64.1, "CCSD(T)": 65.3}, {"member": "Ti(OiPr)4 (X = OiPr, isopropoxo)", "ωB97M-V": 63.0, "PBE0-D3(BJ)": 73.1, "r²SCAN-D4": 78.0, "ωB97M(2)": 70.4}, {"member": "Ti(OtBu)4 (X = OtBu, tert-butoxo)", "ωB97M-V": 68.3, "PBE0-D3(BJ)": 77.8, "r²SCAN-D4": 82.1, "ωB97M(2)": 77.2}], "agreement": {"margin": 4.0, "all methods": {"on_each_member's_sign": {"agree": 11, "disagree": 0}, "on_each_pair's_order": {"agree": 47, "disagree": 0, "too_close_to_tell": 8}}, "PBE0-D3(BJ) against ωB97M-V": {"on_each_member's_sign": {"agree": 11, "disagree": 0}, "on_each_pair's_order": {"agree": 49, "disagree": 0, "too_close_to_tell": 6}, "mean_difference": 11.1, "mean_absolute_difference_as_percent_of_the_mean_size": 17.6, "mean_absolute_difference_in_changes_between_members_as_percent_of_their_mean_size": 23.9}, "r²SCAN-D4 against ωB97M-V": {"on_each_member's_sign": {"agree": 11, "disagree": 0}, "on_each_pair's_order": {"agree": 48, "disagree": 0, "too_close_to_tell": 7}, "mean_difference": 18.0, "mean_absolute_difference_as_percent_of_the_mean_size": 28.4, "mean_absolute_difference_in_changes_between_members_as_percent_of_their_mean_size": 42.7}, "ωB97M(2) against ωB97M-V": {"on_each_member's_sign": {"agree": 11, "disagree": 0}, "on_each_pair's_order": {"agree": 49, "disagree": 0, "too_close_to_tell": 6}, "mean_difference": 13.4, "mean_absolute_difference_as_percent_of_the_mean_size": 21.2, "mean_absolute_difference_in_changes_between_members_as_percent_of_their_mean_size": 63.3}, "CCSD(T) against ωB97M-V": {"on_each_member's_sign": {"agree": 7, "disagree": 0}, "on_each_pair's_order": {"agree": 17, "disagree": 0, "too_close_to_tell": 4}, "mean_difference": 11.5, "mean_absolute_difference_as_percent_of_the_mean_size": 17.1, "mean_absolute_difference_in_changes_between_members_as_percent_of_their_mean_size": 52.7}}}, {"quantity": "the saddle point's enthalpy over the separate reactants at 298 K, in kJ/mol", "methods_and_checks": ["Single points, in Gaussian bases, on PBE0-D3(BJ) structures, with shared vibrational and spin–orbit terms. CCSD(T) is in a triple-zeta basis, with MP2's correction to quadruple zeta. A member may never have been made. The check that follows covers only the members that are marked as within it. A check on 9 measured activation energies (of β-hydride elimination from alkyls of B, Al and Ga, and of the decay of SiH4, Si2H6 and GeH4) missed its marks, as only 5 gave a saddle in PBE0. With ωB97M-V added for such saddles, 9 of the same cases give one, and ωB97M-V is off by a mean of 10 kJ/mol (6.3%), and most on Si2H6, whose saddle lies under its products. Its changes between like molecules are 83% off, and too few are clear for a verdict. Any complex of the two reactants isn't calculated here. Where a Lewis acid meets a base such as NH3 or H2O, the barrier from their complex can be higher by 100 kJ/mol or more."], "members": [{"member": "TiF4 (X = F)", "ωB97M-V": 106.8, "PBE0-D3(BJ)": 103.6, "r²SCAN-D4": 101.6, "ωB97M(2)": 110.3, "CCSD(T)": 104.9}, {"member": "TiCl4 (X = Cl)", "ωB97M-V": 126.6, "PBE0-D3(BJ)": 114.7, "r²SCAN-D4": 122.0, "ωB97M(2)": 129.2, "CCSD(T)": 127.0}, {"member": "TiBr4 (X = Br)", "ωB97M-V": 123.2, "PBE0-D3(BJ)": 109.4, "r²SCAN-D4": 119.8, "ωB97M(2)": 128.8, "CCSD(T)": 123.3}, {"member": "TiI4 (X = I)", "ωB97M-V": 108.3, "PBE0-D3(BJ)": 90.1, "r²SCAN-D4": 109.0, "ωB97M(2)": 121.3, "CCSD(T)": 110.6}, {"member": "Ti(OMe)4 (X = OMe, methoxo)", "note": "In enthalpy the saddle lies below the separate products, so parting those takes more than this barrier. ", "ωB97M-V": 48.6, "PBE0-D3(BJ)": 44.0, "r²SCAN-D4": 45.5, "ωB97M(2)": 46.5, "CCSD(T)": 42.7}, {"member": "Ti(OiPr)4 (X = OiPr, isopropoxo)", "note": "In enthalpy the saddle lies below the separate products, so parting those takes more than this barrier. ", "ωB97M-V": 54.9, "PBE0-D3(BJ)": 49.7, "r²SCAN-D4": 53.2, "ωB97M(2)": 52.7}], "agreement": {"margin": 4.0, "all methods": {"on_each_member's_sign": {"agree": 6, "disagree": 0}, "on_each_pair's_order": {"agree": 13, "disagree": 1, "too_close_to_tell": 1}}, "PBE0-D3(BJ) against ωB97M-V": {"on_each_member's_sign": {"agree": 6, "disagree": 0}, "on_each_pair's_order": {"agree": 13, "disagree": 0, "too_close_to_tell": 2}, "mean_difference": -9.48, "mean_absolute_difference_as_percent_of_the_mean_size": 10.0, "mean_absolute_difference_in_changes_between_members_as_percent_of_their_mean_size": 18.3}, "r²SCAN-D4 against ωB97M-V": {"on_each_member's_sign": {"agree": 6, "disagree": 0}, "on_each_pair's_order": {"agree": 13, "disagree": 0, "too_close_to_tell": 2}, "mean_difference": -2.88, "mean_absolute_difference_as_percent_of_the_mean_size": 3.3, "mean_absolute_difference_in_changes_between_members_as_percent_of_their_mean_size": 6.5}, "ωB97M(2) against ωB97M-V": {"on_each_member's_sign": {"agree": 6, "disagree": 0}, "on_each_pair's_order": {"agree": 13, "disagree": 0, "too_close_to_tell": 2}, "mean_difference": 3.4, "mean_absolute_difference_as_percent_of_the_mean_size": 5.1, "mean_absolute_difference_in_changes_between_members_as_percent_of_their_mean_size": 16.8}, "CCSD(T) against ωB97M-V": {"on_each_member's_sign": {"agree": 5, "disagree": 0}, "on_each_pair's_order": {"agree": 8, "disagree": 0, "too_close_to_tell": 2}, "mean_difference": -1.0, "mean_absolute_difference_as_percent_of_the_mean_size": 2.1, "mean_absolute_difference_in_changes_between_members_as_percent_of_their_mean_size": 10.8}}}]}